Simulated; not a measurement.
{"formula": "Co2Sb3", "space_group": "R-3c", "property": "relaxed structure and formation energy", "method": {"name": "r²SCAN", "program": "dft", "known_error": "On magnetic metals in our tests, it missed measured formation enthalpies by 0.08 eV per atom and volumes by 2% on average. Its competing phases and elements may have used any of our builds. Put on one zero, their energies agreed within 0.13 meV per atom in nine of ten, but about one magnetic run in fifty ended in another state."}, "notes": ["A learned potential took the relaxation's first steps, and DFT finished it. No distortion of lower symmetry was looked for, except any that an order of spins or orbitals brings, so the crystal may be unstable against one.", "The values with spin–orbit coupling rest on a further run, with no atom moved and the spins started along c. All the others leave it out.", "The hull is built from a list of measured and predicted phases of these elements, in the same method. Most of those were relaxed by a learned potential and then loosely by DFT, which in a few left the potential's cell as it was.", "In our tests the cohesive energies of 22 transition metals missed by 0.4 eV per atom on average, and a compound carries its elements' errors in proportion.", "The states at the Fermi level are averaged over about 0.1 eV.", "Our list of phases has no other structure of this formula, so none was compared.", "r²SCAN puts the magnetic metals Cr, Fe and Co too low in energy beside many of their compounds, so one that has been made can seem unstable, most of all where that element is among its competing phases. In our tests, the formation energies of CoSb, Co₂P, Zr₂Co, HfCo₂, FeGe, FeSi and Cr₃Si lay about 0.1 to 0.2 eV per atom above measured ones, but those of Pt's alloys with Cr or Fe (CrPt₃, FePt, FePt₃ and Fe₃Pt) lay about as far below."], "caution": "Some of these results are doubtful; see the notes after them.", "structure": {"cell": {"a": 6.489, "c": 15.726}, "sites": [["Co", "12c", 0, 0, 0.1662], ["Sb", "18e", 0.3395, 0, 0.25]], "relaxed_in": "r²SCAN", "before_relaxation": {"source": "a calculated one from the Open Quantum Materials Database", "space_group": "R-3c", "cell": {"a": 6.498, "c": 15.898}, "sites": [["Co", "12c", 0, 0, 0.1663], ["Sb", "18e", 0.3396, 0, 0.25]]}}, "values": {"formation_energy_eV_per_atom": -0.016, "energy_above_hull_meV_per_atom": 97, "cohesive_energy_eV_per_atom": 3.43, "band_gap_eV": 0.0, "states_at_fermi_level_per_eV_per_atom": 0.54, "unenhanced_sommerfeld_coefficient_mJ_per_K2_per_mol_of_atoms": 1.27, "density_g_per_cm3": 8.39, "volume_Å3_per_atom": 19.11, "magnetic_order": "ferromagnetic", "kind_of_order_is_decided_in_this_method": true, "net_moment_μB_per_formula_unit": 0.72, "formation_energy_with_spin_orbit_eV_per_atom": -0.013, "band_gap_with_spin_orbit_eV": 0.0, "states_at_fermi_level_with_spin_orbit_per_eV_per_atom": 0.55, "dimensions_of_bonding": 3, "is_polar": false, "nearest_neighbours_Å": {"Co–Sb": 2.51}, "neighbours": {"Co": "6 Sb (3 at 2.51 and 3 at 2.57 Å) and 1 Co at 2.64 Å", "Sb": "4 Co (2 at 2.51 and 2 at 2.57 Å)"}, "shortest_distances_of_other_pairs_Å": {"Sb–Sb": 3.39}, "lowest_mixture_of_other_formulas": [{"formula": "CoSb3", "space_group": "Im-3", "share_of_atoms": 0.8, "formation_energy_eV_per_atom": -0.142, "structure_is_from": "the Materials Project"}, {"formula": "Co", "share_of_atoms": 0.2}], "energy_above_that_mixture_meV_per_atom": 97}, "notes_on_the_results": {"notes": ["The formation energy is relative to ferromagnetic fcc Co (lower in r²SCAN than its usual form) and rhombohedral Sb.", "The relaxed crystal is itself among the listed phases, one from OQMD.", "DFT often gives a metal weak moments that the real one lacks, so this one's may not be real."]}, "run_times": {"relaxation_and_ground_state": ["The learned potential PET-OMat, first guess at the structure, which DFT may not use (10 atoms): 12 s on 4 vCPUs (Intel Xeon).", "r²SCAN single point, 4 runs (10 atoms): from 9 s (4×4×4 k-mesh, spin-polarised) to 21 s (256 k-points, spin-polarised, light settings) on 4 vCPUs, summing to 57 s.", "r²SCAN single point (20 atoms, 108 k-points, spin-polarised, light settings): 3 s on one H100 GPU.", "r²SCAN single point, 6 runs: from 7 s (10 atoms, 8×8×8 k-mesh) to 39 s (40 atoms, 64 k-points, spin-polarised, light settings) on 16 vCPUs (AMD EPYC), summing to 96 s.", "r²SCAN relaxation (10 atoms, 6×6×6 k-mesh, spin-polarised, 5 steps): 86 s on 4 vCPUs (AMD EPYC 7R43).", "r²SCAN single point, 3 runs (10 atoms, 6×6×6 k-mesh, spin-polarised, light settings): 2.7 to 5.9 min each on 4 vCPUs (Intel Xeon), summing to 11 min.", "r²SCAN single point with band energies (10 atoms, 8×8×8 k-mesh, bands at 116 k-points, spin-polarised): 96 s on 4 vCPUs (Intel Xeon Platinum 8259CL).", "r²SCAN single point with density of states (10 atoms, 98 k-points, 784-point k-mesh for the density of states, spin-polarised): 23 s on 4 vCPUs (Intel Xeon Gold 6455B).", "r²SCAN+SOC single point with density of states (10 atoms, 98 k-points, 784-point k-mesh for the density of states): 12 s on one H100 GPU.", "Together these used 89 vCPU-minutes and 15 s of an H100."]}}